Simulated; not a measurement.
{"formula": "ScTiAg", "space_group": "Cmcm", "property": "electric field gradients and quadrupole couplings", "method": {"name": "r²SCAN", "program": "dft", "known_error": "In our tests on 74 crystals, 83 quadrupole couplings of various elements lay typically 10% from the measured ones, and within 25% four times in five, though small ones can be far off."}, "notes": ["The gradients are for atoms at rest. Vzz is the tensor's principal value of largest size. A coupling is the size of eQVzz/h, for the isotope's tabulated quadrupole moment Q (Stone, IAEA, INDC(NDS)-0833, 2021)."], "caution": "Some of these results are doubtful; see the notes after them.", "structure": {"cell": {"a": 3.121, "b": 15.381, "c": 4.744}, "sites": [["Sc", "4c", 0, 0.102, 0.25], ["Ti", "4c", 0, 0.7732, 0.25], ["Ag", "4c", 0, 0.4358, 0.25]], "relaxed_in": "r²SCAN", "starting_structure": "a calculated one from the Alexandria database"}, "values": {"sites": {"Sc": {"Vzz_1e21_V_per_m2": -2.28, "asymmetry": 0.47, "Vzz_axis": "along b", "isotope": "45Sc", "quadrupole_coupling_size_MHz": 12.1, "highest_NQR_line_MHz": 2.54}, "Ti": {"Vzz_1e21_V_per_m2": -2.95, "asymmetry": 0.2, "isotope": "49Ti", "quadrupole_coupling_size_MHz": 17.6, "highest_NQR_line_MHz": 3.76}, "Ag": {"Vzz_1e21_V_per_m2": -3.81, "asymmetry": 0.84}}}, "ground_state": {"method": "r²SCAN", "program": "dft", "energy_above_hull_meV_per_atom": 105, "magnetic_order": "none"}, "notes_on_the_results": {"notes": ["At Ti and Ag, a coarser mesh of k-points may change the gradient by up to a quarter, or by 0.04 × 10²¹ V/m² where it is small.", "Where the asymmetry is near 1, Vzz's sign and axis say little."]}, "run_times": {"this_property": ["r²SCAN single point with electric field gradients (6 atoms, 3,520 k-points): 26 s on 16 vCPUs (Intel Xeon).", "r²SCAN single point with electric field gradients (6 atoms, 1,620 k-points): 59 s on 4 vCPUs (Intel Xeon).", "Together these used 11 vCPU-minutes."]}}